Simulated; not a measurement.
{"formula": "Fe2Co3Pt3", "space_group": "Pmmm", "property": "Bader charges", "method": {"name": "r²SCAN, with Bader's analysis of the density", "program": "our DFT code", "known_error": "In our tests on over 100 crystals, our DFT code's and VASP's mean charges of an element differed by 0.01 e in the median, and by about 0.3 e at most, in perchlorates, where our DFT code's match a calculation with all the electrons."}, "notes": ["Sites are numbered by element in the order of the structure's list, and are given only where an element's atoms differ by 0.05 e or more.", "A Bader charge is not an oxidation state: in a salt it's usually smaller, and in an alloy it also counts how the atoms share the space.", "Our own script averages the atoms' charges, and gives any maximum of the density on a bond between two like atoms of a non-metal or metalloid to those atoms.", "Electrons between the atoms, as in an electride, count as an atom's unless the density has a maximum there.", "The values leave out spin–orbit coupling.", "The remaining notes are on the crystal's structure and ground state.", "r²SCAN puts the magnetic metals Cr, Fe and Co too low in energy beside many of their compounds, so one that has been made can seem unstable, most of all where that element is among its competing phases.", "r²SCAN can give a metal moments that are too large, or that the real one lacks, and can choose the wrong order."], "structure": {"cell": {"a": 3.644, "b": 3.777, "c": 7.602}, "sites": [["Fe", "2q", 0, 0, 0.2404], ["Co", "1b", 0.5, 0, 0], ["Co", "1e", 0, 0.5, 0], ["Co", "1g", 0, 0.5, 0.5], ["Pt", "1d", 0.5, 0, 0.5], ["Pt", "2t", 0.5, 0.5, 0.241]], "relaxed_in": "r²SCAN", "starting_structure": "a calculated one from the Alexandria database"}, "values": {"mean_charges_e": {"Fe": 0.74, "Co": 0.33, "Pt": -0.82}, "charges_of_unlike_sites_e": {"Co1": 0.2, "Co2": 0.28, "Co3": 0.5, "Pt1": -0.69, "Pt2": -0.89}, "mean_basin_volumes_Å3": {"Fe": 10.0, "Co": 10.7, "Pt": 17.5}}, "ground_state": {"method": "r²SCAN", "program": "our DFT code", "energy_above_hull_meV_per_atom": 34, "magnetic_order": "ferromagnetic"}, "run_times": {"this_property": ["Our DFT code, r²SCAN single point with Bader charges (8 atoms, 880 k-points, spin-polarised): 62 s on 16 vCPUs (AMD EPYC)."]}}